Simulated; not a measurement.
{"formula": "CaWO4", "space_group": "I4_1/a", "property": "Seebeck coefficient against doping and temperature", "of": {"carriers": "electrons"}, "method": {"name": "Boltzmann equation at a constant relaxation time, on HSE06's bands with spin–orbit coupling, as our own script fitted them to its levels and r²SCAN's", "program": "The DFT code and BoltzTraP2 26.3.1", "known_error": "In our only tests with gaps over 1 eV in r²SCAN, on three oxides and TiCoSb, whose gaps reach 2.2 eV, it fell short of all 14 measured coefficients, typically by a third."}, "notes": ["BoltzTraP2 interpolated the bands from 63 k-points that symmetry leaves distinct, and misses further points near the edges by about 2 meV.", "Each mass is that of one parabolic band with as many electrons and the same conductivity or Seebeck coefficient.", "The values without an axis are for grains of all orientations side by side.", "While one sign of carrier conducts, the coefficient depends on how the relaxation time changes with energy, and not on its length. The second set of values has scattering in proportion to the density of states, which in doped crystals missed measurements by more, nearly always falling short, and sometimes had the wrong sign.", "Doping only moves the Fermi level in the static crystal's bands, which is crude at 10²¹ per cm³. Phonon drag and polarons are left out, and whether the crystal can be so doped or so heated isn't calculated.", "The remaining notes are on the crystal's structure and ground state.", "In a wide-gap oxide of Ti, V, Nb, Ta, Mo or W, the gap in r²SCAN is typically 0 to 15% below the measured edge of absorption, by our tests."], "caution": "Some of these results are doubtful; see the notes after them.", "values": {"net_doping_per_cm3": [1e+18, 1e+19, 1e+20, 1e+21], "seebeck_coefficient_microvolt_per_K": {"300 K": [-658, -460, -266, -108], "600 K": [-760, -562, -365, -181], "900 K": [-810, -612, -414, -220]}, "seebeck_coefficient_with_scattering_by_density_of_states_microvolt_per_K": {"300 K": [-597, -399, -207, -44], "600 K": [-688, -490, -293, -109], "900 K": [-746, -548, -350, -159]}, "seebeck_coefficient_by_axis_microvolt_per_K": {"a": {"300 K": [-654, -457, -263, -106], "600 K": [-760, -562, -365, -182], "900 K": [-810, -612, -414, -221]}, "c": {"300 K": [-669, -471, -278, -114], "600 K": [-761, -563, -366, -177], "900 K": [-808, -609, -412, -217]}}, "conductivity_over_relaxation_time_1e18_per_ohm_m_s": {"300 K": [0.0078, 0.077, 0.76, 6.6], "600 K": [0.0057, 0.057, 0.56, 5.0], "900 K": [0.0042, 0.042, 0.42, 3.8]}, "conductivity_over_relaxation_time_by_axis_1e18_per_ohm_m_s": {"a": {"300 K": [0.0092, 0.092, 0.91, 7.6], "600 K": [0.0067, 0.067, 0.66, 5.8], "900 K": [0.0049, 0.049, 0.49, 4.5]}, "c": {"300 K": [0.0048, 0.048, 0.48, 4.6], "600 K": [0.0038, 0.038, 0.37, 3.3], "900 K": [0.0027, 0.027, 0.27, 2.5]}}, "fermi_level_above_the_conduction_band_bottom_eV": {"300 K": [-0.13, -0.07, -0.01, 0.08], "600 K": [-0.33, -0.21, -0.09, 0.04], "900 K": [-0.56, -0.39, -0.21, -0.02]}, "conductivity_mass_in_electron_masses": {"300 K": [3.6, 3.6, 3.7, 4.3], "600 K": [4.9, 4.9, 5.0, 5.7], "900 K": [6.7, 6.7, 6.8, 7.4]}, "seebeck_mass_in_electron_masses": {"300 K": [3.6, 3.6, 3.6, 4.0], "600 K": [3.9, 3.9, 4.0, 4.1], "900 K": [3.9, 3.9, 3.9, 3.8]}, "highest_power_factor_over_relaxation_time_1e10_W_per_m_K2_s": {"300 K": 7.8, "600 K": 16, "900 K": 19}, "doping_at_that_power_factor_per_cm3": {"300 K": 7e+20, "600 K": 1e+21, "900 K": 1e+21}, "seebeck_coefficient_at_that_power_factor_microvolt_per_K": {"300 K": -128, "600 K": -181, "900 K": -220}, "gap_of_these_bands_eV": 5.67}, "structure": {"origin_choice": 2, "cell": {"a": 5.241, "c": 11.345}, "sites": [["Ca", "4a", 0, 0.25, 0.125], ["W", "4b", 0, 0.25, 0.625], ["O", "16f", 0.1539, 0.0086, 0.7109]], "relaxed_in": "r²SCAN", "starting_structure": "a measured one from the Crystallography Open Database"}, "ground_state": {"method": "r²SCAN", "program": "dft", "energy_above_hull_meV_per_atom": 0, "magnetic_order": "none"}, "notes_on_the_results": {"notes": ["The bands are r²SCAN's, corrected by a fit to HSE06's own levels at 40 k-points. Near the edges the fit misses a point that is left out of it by about 1 meV, on average.", "The bands have a gap of 5.67 eV, against a gap of 4.56 eV in r²SCAN with spin–orbit coupling.", "Within 0.3 eV of their bottom, the conduction bands have minima at Γ (one valley), at the zone-boundary point k = (0, 0, 1) (one valley, 0.20 eV higher) and at the zone-boundary point k = (0.5, 0.5, 0) (one valley, 0.25 eV higher). Here k is in the reciprocal axes of the conventional cell. Valleys with a barrier of under 15 meV between them count as one.", "The highest power factor is sought among the dopings of 10¹⁷ to 10²¹ per cm³ that give the coefficient the carriers' own sign, and leave the Fermi level within 0.5 eV of the gap. At 600 and 900 K it is still rising at one of those limits.", "The remaining notes are on the crystal's structure and ground state.", "An estimate puts this formula's other structure higher. It rests on a stored DFT result in the DFT code's r²SCAN+rVV10, shifted by a fit to the scale of the DFT code's r²SCAN. Only the shift depends on a structure that a learned potential relaxed."]}, "run_times": {"this_property": ["r²SCAN+SOC single point with band energies, 3 runs (12 atoms, 75 k-points): from 10 s (bands at 8 k-points) to 40 s (bands at 39 k-points) on 16 vCPUs (Intel Xeon), summing to 88 s.", "Gaussian-process model of a hybrid's correction to the bands, 3 runs: 1 to 3 s each on 4 vCPUs (AMD EPYC), summing to 5 s.", "HSE06+SOC single point with band energies, 2 runs (12 atoms, 32 k-points, light settings): 4.3 min (bands at 18 k-points) and 6.4 min (bands at 14 k-points) on 16 vCPUs (Intel Xeon).", "BoltzTraP2, band interpolation and Boltzmann transport (12 atoms, 11 bands, 63 irreducible k-points): 10 s on 4 vCPUs (AMD EPYC).", "BoltzTraP2, band interpolation and search for valleys (12 atoms, 11 bands, 63 irreducible k-points): 4 s on 4 vCPUs (AMD EPYC).", "Together these used 3.3 vCPU-hours."]}}